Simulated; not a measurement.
{"formula": "La2Y4Sb3N2", "space_group": "I4/mmm", "property": "Mössbauer parameters", "of": {"nucleus": "121Sb"}, "method": {"name": "r²SCAN+rVV10", "program": "dft", "known_error": "In our tests its isomer shifts missed 16 measured ones by 0.5 mm/s on average, and its quadrupole couplings missed 83 measured ones of various elements, three of them Sb's, by 10% in the median."}, "notes": ["The parameters are for atoms at rest. Velocities are for the γ ray of 37.13 keV. The coupling is eQVzz, for the ground level's tabulated quadrupole moment Q of −543 mb (Stone, IAEA, INDC(NDS)-0833, 2021). A site's number counts its element's sites in the structure's order.", "The isomer shift is against InSb, from the density at the nucleus by a straight line that is fitted to the measured shifts of 16 sites. In our tests that line put InSb itself at +0.47 mm/s, and not at zero. How well it ranks similar crystals hasn't been tested.", "Spin–orbit coupling is left out, which can move the gradients at and beside Sb. In our tests it moved some heavy elements' by next to nothing, and Bi's in Bi₂Se₃ by over half."], "structure": {"cell": {"a": 4.682, "c": 25.587}, "sites": [["La", "4e", 0, 0, 0.3082], ["Y", "8g", 0, 0.5, 0.081], ["Sb", "2a", 0, 0, 0], ["Sb", "4e", 0, 0, 0.1733], ["N", "4e", 0, 0, 0.4033]], "relaxed_in": "r²SCAN+rVV10", "starting_structure": "a calculated one from the Alexandria database"}, "values": {"sites": {"Sb1": {"isomer_shift_mm_per_s": 2.05, "quadrupole_coupling_mm_per_s": -2.32, "Vzz_1e21_V_per_m2": 5.3, "asymmetry": 0, "Vzz_axis": "along c"}, "Sb2": {"isomer_shift_mm_per_s": 1.58, "quadrupole_coupling_mm_per_s": -1.1, "Vzz_1e21_V_per_m2": 2.51, "asymmetry": 0, "Vzz_axis": "along c (towards a neighbouring La)"}}, "mean_isomer_shift_mm_per_s": 1.74}, "ground_state": {"method": "r²SCAN+rVV10", "program": "dft", "energy_above_hull_meV_per_atom": 85, "magnetic_order": "none"}, "notes_on_the_results": {"notes": ["By Löwdin's projections, Sb1's valence shell holds 1.46 s and 4.00 p electrons, of which the p orbital along the axis of Vzz holds 1.26 electrons, and the two across it 1.37 each on average; Sb2's valence shell holds 1.51 s and 3.91 p electrons, of which the p orbital along the axis of Vzz holds 1.32 electrons, and the two across it 1.30 each on average. These counts move charge from anions to cations, so they compare only between sites with like neighbours, and to about 0.03 electron. In our tests an imbalance of under 0.2 electron followed the gradient poorly. In a few test crystals an s electron was worth about −19 mm/s of shift, and a p electron +1."]}, "run_times": {"this_property": ["r²SCAN+rVV10 single point with electric field gradients (11 atoms, 675 k-points): 13 s on 16 vCPUs (AMD EPYC).", "r²SCAN+rVV10 single point with electric field gradients (11 atoms, 324 k-points): 36 s on 4 vCPUs (AMD EPYC).", "r²SCAN+rVV10 single point (11 atoms, 324 k-points): 44 s on 4 vCPUs (AMD EPYC).", "Together these used 8.8 vCPU-minutes."]}}